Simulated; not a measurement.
{"formula": "KFeCl3", "space_group": "Pnma", "property": "dielectric response", "method": {"name": "r²SCAN+U (U = 2.5 eV on Fe) finite displacements for the vibrations and the Born charges, by forces and Berry phases, and HSE06 perturbation theory for the electronic permittivity, at 0 K, in its magnetic order", "program": "dft", "known_error": "In our tests of this method on magnetic insulators in which HSE06 gave a value, most of them with a U, the electronic permittivity was typically 5% from the measured one (12 crystals, whose mean errors reached 10%), and the static one typically 7% (15, many measured at room temperature, whose mean errors reached 21%)."}, "notes": ["The indices and the reflectance, at normal incidence, hold well below the gap and above the vibrations, and the polarisability is by Clausius and Mossotti's relation. A single permittivity is a mean over directions, and the single index and the reflectance follow from the mean electronic permittivity. The principal indices are listed lowest first, and the birefringence is their spread.", "Tensors have x along a and y in the plane of a and b, and a Born tensor is that of the atom at its site's listed position, with a row for each direction of the field. An element's sites are numbered in the structure's order.", "The listed frequencies are harmonic, at Γ and transverse, with each degenerate set given once. Stability away from Γ wasn't calculated.", "The remaining notes are on the crystal's structure and ground state.", "In our tests on five chlorides and bromides, the gap in r²SCAN with a U was up to 1.5 eV too narrow.", "r²SCAN+U can choose the wrong magnetic order, or give one to a crystal that really has none."], "caution": "Some of these results are doubtful; see the notes after them.", "structure": {"cell": {"a": 8.776, "b": 3.859, "c": 14.117}, "sites": [["K", "4c", 0.06, 0.25, 0.1732], ["Fe", "4c", 0.3363, 0.25, 0.9483], ["Cl", "4c", 0.2262, 0.25, 0.7954], ["Cl", "4c", 0.3237, 0.25, 0.5071], ["Cl", "4c", 0.478, 0.25, 0.099]], "relaxed_in": "r²SCAN+U (U = 2.5 eV on Fe)", "starting_structure": "a measured one from the Crystallography Open Database"}, "values": {"static_permittivity": 6.79, "electronic_permittivity": 2.93, "ionic_permittivity": 3.86, "refractive_index": 1.71, "principal_refractive_indices": [1.696, 1.698, 1.739], "birefringence": 0.043, "reflectance_below_the_gap": 0.069, "electronic_polarisability_Å3_per_formula_unit": 11.2, "static_permittivity_tensor": [[7.13, 0, 0], [0, 7.47, 0], [0, 0, 5.78]], "electronic_permittivity_tensor": [[2.88, 0, 0], [0, 3.02, 0], [0, 0, 2.88]], "born_charges_e": [{"site": "K", "mean": 1.24, "tensor": [[1.3, 0, -0.06], [0, 1.08, 0], [0.11, 0, 1.34]]}, {"site": "Fe", "mean": 2.11, "tensor": [[1.92, 0, 0.38], [0, 2.37, 0], [0.39, 0, 2.03]]}, {"site": "Cl1", "mean": -1.1, "tensor": [[-1.04, 0, -0.24], [0, -0.86, 0], [-0.25, 0, -1.41]]}, {"site": "Cl2", "mean": -1.14, "tensor": [[-1.09, 0, -0.22], [0, -1.45, 0], [-0.17, 0, -0.88]]}, {"site": "Cl3", "mean": -1.11, "tensor": [[-1.09, 0, -0.21], [0, -1.14, 0], [-0.19, 0, -1.09]]}], "infrared_active_frequencies_cm-1": [42, 65, 80, 82, 93, 96, 119, 129, 134, 137, 141, 161, 163, 172, 181, 189, 197, 204, 247, 247, 270, 304], "permittivity_that_each_adds": [0.01, 0.11, 0.44, 0.0, 0.12, 0.01, 0.11, 0.7, 0.38, 0.2, 0.07, 0.0, 0.38, 0.7, 0.0, 0.01, 0.25, 0.04, 0.0, 0.02, 0.27, 0.02], "other_optical_frequencies_cm-1": [42, 54, 68, 69, 70, 79, 83, 96, 98, 103, 109, 113, 120, 120, 126, 128, 134, 135, 135, 135, 144, 144, 161, 163, 173, 185, 189, 193, 194, 220, 224, 239, 241, 282, 299], "highest_polar_longitudinal_frequency_cm-1": 314}, "ground_state": {"method": "r²SCAN+U", "program": "dft", "energy_above_hull_meV_per_atom": 0, "magnetic_order": "antiferromagnetic", "kind_of_order_is_decided_in_this_method": false}, "notes_on_the_results": {"notes": ["Perturbation theory here doesn't take r²SCAN with spin, so the electronic permittivity is HSE06's, on the same structure. The field's k-mesh was a little too coarse. So HSE06's response is corrected by half of the change that PBEsol+U shows from that mesh to a converged one, since HSE06's electronic permittivity changed by about that share in our tests. Uncorrected, the mean electronic permittivity is 2.91.", "Of the 3.86 that the ions add to the mean permittivity, 0.70 comes from the vibration at 172 cm⁻¹ (kinetic energy 68% Cl and 32% Fe), 0.70 from that at 129 cm⁻¹ (75% Cl, 15% Fe and 10% K) and 0.44 from that at 80 cm⁻¹ (56% Cl, 34% K and 11% Fe). The lowest vibration that adds 0.1 or more is at 65 cm⁻¹ (56% Cl and 36% Fe), and adds 0.11. The polar vibrations' mean frequency, weighted by what each adds and taken over inverse squares, is 126 cm⁻¹.", "The lowest optical vibration's kinetic energy is 57% Cl and 38% Fe, and the highest one's 53% Fe and 46% Cl.", "The structure's symmetry forbids piezoelectricity.", "For comparison, the crystal was relaxed again and calculated wholly in PBEsol, with a U of 3.5 eV on Fe. Its volume there is 2.8% smaller. Its gap on the k-mesh is then 3.09 eV. That gives a mean electronic permittivity of 3.26 and a static one of 7.32, with the lowest vibration at 40 cm⁻¹. That relaxation, and any run in PBEsol with phonons or Berry phases, count in this record's times, but not in its values.", "The remaining notes are on the crystal's structure and ground state.", "An atom of Fe has a shortest bond of 2.36 Å, against 2.49 in the starting structure.", "The magnetic order is undecided, since the lowest states are too close to rank with confidence."]}, "run_times": {"this_property": ["r²SCAN+U finite-difference Γ-point phonons with their ground state (20 atoms, 20 k-points, spin-polarised): 21 min on 16 vCPUs (Intel Xeon).", "r²SCAN+U single point with Berry-phase polarisation, 21 runs (20 atoms, 36 k-points, spin-polarised): 24 to 84 s each on 16 vCPUs (Intel Xeon), summing to 17 min.", "HSE06 single point (20 atoms, 6 k-points, spin-polarised): 4.2 min on 16 vCPUs (Intel Xeon).", "HSE06 DFPT permittivity and Born charges with their ground state (20 atoms, 6 k-points, spin-polarised): 27 min on 32 vCPUs (Intel Xeon).", "PBEsol+U single point, 6 runs (20 atoms, spin-polarised): from 14 s (12 k-points, light settings) to 26 s (20 k-points) on 4 vCPUs, summing to 1.9 min.", "PBEsol+U single point, 2 runs (20 atoms, 84 k-points, spin-polarised): 17 to 18 s each on 16 vCPUs (AMD EPYC).", "PBEsol+U search for the lowest filling of the orbitals, 3 runs (20 atoms, 6 k-points, spin-polarised, light settings): 17 to 50 s each on 4 vCPUs, summing to 89 s.", "PBEsol+U single point with band energies, 6 runs (20 atoms, 84 k-points, spin-polarised): from 30 s (bands at 121 k-points) to 48 s (bands at 96 k-points) on 16 vCPUs, summing to 3.9 min.", "PBEsol+U DFPT permittivity and Born charges with their ground state, 2 runs (20 atoms, spin-polarised): 99 s (6 k-points) and 4.8 min (20 k-points, 80-point k-mesh for the field's response in a reduced basis) on 16 vCPUs (Intel Xeon).", "PBEsol+U relaxation (20 atoms, 20 k-points, spin-polarised, 6 steps): 16 s on 16 vCPUs (AMD EPYC).", "PBEsol+U DFPT Γ-point phonons, permittivity and Born charges with their ground state (20 atoms, 20 k-points, 80-point k-mesh for the field's response in a reduced basis, spin-polarised): 38 min on 16 vCPUs (Intel Xeon).", "Together these used 39 vCPU-hours."]}}